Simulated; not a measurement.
{"formula": "V6PtGa", "space_group": "Pm-3", "property": "surface energy and work function", "of": {"face": "(1 1 1)", "terminations": ["Ga, with 3 V at 0.68 Å beneath it as cut", "3 V, with Pt at 0.70 Å beneath it as cut"]}, "method": {"name": "r²SCAN on a slab", "program": "dft"}, "notes": ["The cut breaks 37.8 V–V (2.37 to 2.92 Å), 15.1 V–Ga (2.67 to 2.68 Å) and 15.1 V–Pt (2.67 Å) bonds per nm², for the two new faces together.", "The slab's two sides differ, so its energy and stress are their means, and any pair of numbers is in the order of the terminations.", "The slab is bare and stoichiometric. A learned potential (PET-OMat) chose its cut and starting positions, from which r²SCAN relaxed it, with its middle held.", "The values leave out spin–orbit coupling."], "caution": "Some of these results are doubtful; see the notes after them.", "values": {"mean_surface_energy_J_per_m2": null, "work_function_eV": null}, "structure": {"cell": {"a": 4.781}, "sites": [["V", "6f", 0.2484, 0, 0.5], ["Pt", "1a", 0, 0, 0], ["Ga", "1b", 0.5, 0.5, 0.5]], "relaxed_in": "r²SCAN", "starting_structure": "a calculated one from the Open Quantum Materials Database", "slab": {"atoms": 32, "thickness_A": 11.0, "surface_cell": {"a": 6.77, "b": 6.77, "gamma": 60.0}}}, "ground_state": {"method": "r²SCAN", "program": "dft", "energy_above_hull_meV_per_atom": 9, "magnetic_order": "antiferromagnetic", "kind_of_order_is_decided_in_this_method": false}, "notes_on_the_results": {"notes": ["The slab, or the cell that it's set against, may not have kept the crystal's state of spins and orbitals. So its figures are unreliable, and none is given as a value.", "The remaining notes are on the crystal's structure and ground state.", "The magnetic order is undecided, since the lowest states are too close to rank with confidence. DFT often gives a metal weak moments that the real one lacks, so this one's may not be real.", "In its magnetic order, a distortion strains the crystal by up to 0.2%, which is averaged out in the structure that is given."], "on_the_method": {"known_error": "None applies, since it gives no value."}}, "run_times": {"this_property": ["The learned potential PET-OMat, first guess at the structure, which DFT may not use (8 atoms): 18 s on 4 vCPUs (Intel Xeon).", "The learned potential PET-OMat, screening and relaxations of candidate slabs, 3 runs (at most 96 atoms): from 53 s (1 face) to 2.2 min (9 faces) on 16 vCPUs, summing to 4.1 min.", "r²SCAN relaxation in a fixed cell, 6 runs (spin-polarised, cell with vacuum): from 9.1 min (24 atoms, 64 k-points, 7 steps) to 71 min (64 atoms, 24 k-points, 11 steps) on 16 vCPUs, summing to 2.4 h.", "r²SCAN single point, 12 runs (spin-polarised): from 25 s (8 atoms, 1,536 k-points) to 22 min (64 atoms, 40 k-points, cell with vacuum) on 16 vCPUs, summing to 95 min.", "Together these used 64 vCPU-hours.", "These runs were for 6 cuts of its faces together."]}}